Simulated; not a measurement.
{"formula": "Rb2WClF6", "space_group": "P1", "property": "magnetic ground state among collinear orders", "method": {"name": "r²SCAN+U (U = 3 eV on W)", "program": "dft", "known_error": "On oxides and halides with a U in our tests, it told rightly whether a magnet has a net moment or is an antiferromagnet in 158 of 184, missed measured ordered moments by 0.3 μB on average, and gave an order to 10 of 11 that really have none. Its competing phases and elements may have used any of our builds. Put on one zero, their energies agreed within 0.13 meV per atom in nine of ten, but about one magnetic run in fifty ended in another state."}, "notes": ["The moments are spins alone, and a site's is that within a sphere whose radius is about 0.4 of its atom's shortest bond. That holds only a third to three quarters of a 4d or 5d ion's spin.", "The values with spin–orbit coupling rest on a further run, with no atom moved and the spins started along c. All the others leave it out.", "The gap in r²SCAN+U may be too narrow, but a U on Mo or W can also open a gap in a crystal that is really a metal.", "The magnetic orders were compared without spin–orbit coupling, which is strong on W, and can change which is lowest.", "A U can give moments to a compound with one d electron that really has none, as it does the metal SrVO₃, and VO₂, whose ions really pair."], "caution": "Some of these results are doubtful; see the notes after them.", "values": {"magnetic_order": "ferromagnetic", "kind_of_order_is_decided_in_this_method": false, "net_moment_μB_per_formula_unit": 1.0, "magnetisation_T": 0.052, "site_moments_μB": {"W": 0.44}, "with_spin_orbit": {"sizes_of_spin_moments_μB": {"W": 0.43}, "net_spin_moment_μB_per_formula_unit": 0.96}, "without_it_on_the_same_k_points": {"sizes_of_spin_moments_μB": {"W": 0.44}, "net_spin_moment_μB_per_formula_unit": 1.0}}, "structure": {"cell": {"a": 5.718, "b": 5.644, "c": 7.815, "alpha": 70.68, "beta": 71.65, "gamma": 93.23}, "sites": [["Rb", "1a", 0, 0, 0], ["Rb", "1a", 0.3638, 0.3788, 0.4043], ["W", "1a", 0.7047, 0.6677, 0.7006], ["Cl", "1a", 0.4086, -0.017, 0.1964], ["F", "1a", -0.0144, 0.9175, 0.6435], ["F", "1a", 0.4114, 0.4339, 0.7591], ["F", "1a", 0.4919, 0.9126, 0.7022], ["F", "1a", 0.6623, 0.6151, 0.9631], ["F", "1a", 0.7773, 0.7012, 0.4375], ["F", "1a", 0.921, 0.423, 0.7028]], "relaxed_in": "r²SCAN+U (U = 3 eV on W)", "starting_structure": "a calculated one from the Alexandria database"}, "ground_state": {"method": "r²SCAN+U", "program": "dft", "energy_above_hull_meV_per_atom": 43}, "notes_on_the_results": {"notes": ["The lowest orders that were compared lie within 1 meV per magnetic atom of each other, so in this method the crystal would order only below about 10 K, if at all, unless other pairs of spins couple more strongly.", "The crystal's relaxation moved far from the starting structure.", "Started from a learned potential's guess instead, DFT relaxes the crystal into another form, with space group P1 and 22.33 Å³ per atom, which is 8 meV per atom lower, and which the energy above the hull doesn't count. That form is ferromagnetic, with moments of up to 0.44 μB within atomic spheres.", "The magnetic order is undecided, since the lowest states are too close to rank with confidence. One of them has opposed spins and no net moment, and the values are for another.", "This is the lowest state found from 13 collinear starts. With the full k-points, and relaxed only where that promised a gain, the best other state, in which the share of W–W pairs that are opposed is none at 5.64 Å, all at 5.72 Å and none at 7.81 Å, lies within 0.1 meV per W of it. The gap depends on the order: in r²SCAN+U and on the same k-points, another state, with opposed spins and no net moment, has a gap that is 0.05 eV wider.", "The electrons with a U may settle in several states, and this is the lowest that a search found in this cell."]}}